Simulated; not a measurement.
{"material": "amorphous InLaO₃ on GaN", "family": "amorphous insulators on GaN and silicon carbide", "design": {"channel": "GaN", "host": "La", "guest": "In", "share": 0.5, "nitrogen": 0}, "what": "one periodic stack of amorphous InLaO₃ and GaN(0001), with two interfaces", "formula": "Ga120In21La21H18N120O72", "method": "Quenched from the melt with the learned potential PET-MAD, and partly relaxed in r²SCAN with the channel's inner planes held. The barriers use this stack's line-up, HSE06 edges for the channel, and dielectric-dependent PBE0 edges for the vibrating glass. The channel is two mirrored halves, whose backs are capped with hydrogen and face each other across a gap.", "check_against_measurements": {"summary": "Barriers for holes were compared with 18 photoemission values from three groups, mostly of simple oxides on GaN. A change of insulator within one group's values was 0.63 eV off, against 1.03 eV for predicting no change, but among the metal oxides alone it was hardly better than predicting no change. Barriers for electrons failed the same check (1.6 eV off, no better than no change), and oxynitrides, the interface's own dipole and the other properties are unchecked.", "properties": {"barrier for holes": {"bar": "missed, with an error in a change of 0.63 eV, where 0.5 was allowed and predicting no change gives 1.03", "least_change_taken_as_resolved": "0.65 eV"}}, "failed": {"barrier for electrons": "an error in a change of 1.63 eV, against a bar of 0.50 and 1.60 for predicting no change"}}, "known_limit": "Against 12 measured cases on GaN and SiC, ten of this method's conduction edges were within about 0.8 eV, as often high as low. MgO's was about 3 eV too low, and that of an oxide of Al and Ti 1.5 eV too high. So a change in the barrier for electrons between insulators was no better than predicting none.", "caveats": ["By our own rule, a cell is partly crystallised if its cations' strongest Bragg peak is over half a perfect crystal's. Glassy ones have 0.15 to 0.4 of it, and some lie between.", "The hybrid's gaps of these glasses can miss those of real films by about 2 eV either way. Silica's is 9.9 eV against a measured 8.9 (Afanas'ev and Stesmans, 2000), and MgO's barriers on GaN are 2.3 eV for holes and 0.1 for electrons, against a measured 1.2 and 2.8 (Supardan and colleagues, 2019)."], "against_photoemission": "This very pair wasn't compared. In the check's La₂O₃ on GaN, the barrier for holes is 0.97 eV below one group's measured value. This design may miss by another amount.", "quench_ps": 13.8, "partly_crystallised": false, "strongest_bragg_peak_of_the_cations": 0.25, "barriers_ev": {"electrons": 0.03, "holes": 0.645}, "r2scan_gap_at_one_k_point_ev": 2.403, "largest_force_left_ev_angstrom": 0.089, "structure_from_learned_potential": {"lattice_angstrom": [[9.567, 5.524, 0.0], [-9.567, 5.524, 0.0], [0.0, 0.0, 46.956]], "sites_fractional": [["Ga", 0.995, 0.4968, 0.5886], ["Ga", 0.1562, 0.8264, 0.5988], ["Ga", 0.9998, 0.9978, 0.5982], ["Ga", 0.1649, 0.3345, 0.6008], ["Ga", 0.3262, 0.6649, 0.599], ["Ga", 0.3339, 0.1569, 0.5991], ["Ga", 0.496, 0.4959, 0.5978], ["Ga", 0.6678, 0.8296, 0.5951], ["Ga", 0.5017, 0.9971, 0.5975], ["Ga", 0.6631, 0.3265, 0.5975], ["Ga", 0.8249, 0.6622, 0.598], ["Ga", 0.8291, 0.1627, 0.596], ["N", 0.1625, 0.6647, 0.5833], ["N", 0.3286, 0.9892, 0.5844], ["N", 0.1684, 0.1678, 0.5859], ["N", 0.3288, 0.4989, 0.5851], ["N", 0.4965, 0.8274, 0.5841], ["N", 0.4965, 0.3279, 0.5846], ["N", 0.661, 0.6594, 0.5825], ["N", 0.8351, 0.9995, 0.5831], ["N", 0.6644, 0.1637, 0.5827], ["N", 0.8277, 0.496, 0.5832], ["N", 0.9936, 0.829, 0.5841], ["N", 0.999, 0.3308, 0.5838], ["Ga", 0.1689, 0.6692, 0.5414], ["Ga", 0.3329, 0.9989, 0.5428], ["Ga", 0.1674, 0.1671, 0.5435], ["Ga", 0.3327, 0.4999, 0.5432], ["Ga", 0.4994, 0.8326, 0.5425], ["Ga", 0.4988, 0.3324, 0.5428], ["Ga", 0.6657, 0.6653, 0.5418], ["Ga", 0.8341, 0.9997, 0.5419], ["Ga", 0.666, 0.1662, 0.5418], ["Ga", 0.8303, 0.4997, 0.5412], ["Ga", 0.9994, 0.833, 0.5426], ["Ga", 0.0007, 0.331, 0.5414], ["N", 0.0, 0.5, 0.5286], ["N", 0.1667, 0.8333, 0.5286], ["N", 0.0, 0.0, 0.5286], ["N", 0.1667, 0.3333, 0.5286], ["N", 0.3333, 0.6667, 0.5286], ["N", 0.3333, 0.1667, 0.5286], ["N", 0.5, 0.5, 0.5286], ["N", 0.6667, 0.8333, 0.5286], ["N", 0.5, 0.0, 0.5286], ["N", 0.6667, 0.3333, 0.5286], ["N", 0.8333, 0.6667, 0.5286], ["N", 0.8333, 0.1667, 0.5286], ["Ga", 0.0, 0.5, 0.4869], ["Ga", 0.1667, 0.8333, 0.4869], ["Ga", 0.0, 0.0, 0.4869], ["Ga", 0.1667, 0.3333, 0.4869], ["Ga", 0.3333, 0.6667, 0.4869], ["Ga", 0.3333, 0.1667, 0.4869], ["Ga", 0.5, 0.5, 0.4869], ["Ga", 0.6667, 0.8333, 0.4869], ["Ga", 0.5, 0.0, 0.4869], ["Ga", 0.6667, 0.3333, 0.4869], ["Ga", 0.8333, 0.6667, 0.4869], ["Ga", 0.8333, 0.1667, 0.4869], ["N", 0.1667, 0.6667, 0.4733], ["N", 0.3333, 1.0, 0.4733], ["N", 0.1667, 0.1667, 0.4733], ["N", 0.3333, 0.5, 0.4733], ["N", 0.5, 0.8333, 0.4733], ["N", 0.5, 0.3333, 0.4733], ["N", 0.6667, 0.6667, 0.4733], ["N", 0.8333, 1.0, 0.4733], ["N", 0.6667, 0.1667, 0.4733], ["N", 0.8333, 0.5, 0.4733], ["N", 0.0, 0.8333, 0.4733], ["N", 1.0, 0.3333, 0.4733], ["Ga", 0.1667, 0.6667, 0.4316], ["Ga", 0.3333, 1.0, 0.4316], ["Ga", 0.1667, 0.1667, 0.4316], ["Ga", 0.3333, 0.5, 0.4316], ["Ga", 0.5, 0.8333, 0.4316], ["Ga", 0.5, 0.3333, 0.4316], ["Ga", 0.6667, 0.6667, 0.4316], ["Ga", 0.8333, 1.0, 0.4316], ["Ga", 0.6667, 0.1667, 0.4316], ["Ga", 0.8333, 0.5, 0.4316], ["Ga", 0.0, 0.8333, 0.4316], ["Ga", 1.0, 0.3333, 0.4316], ["N", 0.0, 0.5, 0.418], ["N", 0.1667, 0.8333, 0.418], ["N", 0.0, 0.0, 0.418], ["N", 0.1667, 0.3333, 0.418], ["N", 0.3333, 0.6667, 0.418], ["N", 0.3333, 0.1667, 0.418], ["N", 0.5, 0.5, 0.418], ["N", 0.6667, 0.8333, 0.418], ["N", 0.5, 0.0, 0.418], ["N", 0.6667, 0.3333, 0.418], ["N", 0.8333, 0.6667, 0.418], ["N", 0.8333, 0.1667, 0.418], ["Ga", 0.0, 0.5, 0.3763], ["Ga", 0.1667, 0.8333, 0.3763], ["Ga", 0.0, 0.0, 0.3763], ["Ga", 0.1667, 0.3333, 0.3763], ["Ga", 0.3333, 0.6667, 0.3763], ["Ga", 0.3333, 0.1667, 0.3763], ["Ga", 0.5, 0.5, 0.3763], ["Ga", 0.6667, 0.8333, 0.3763], ["Ga", 0.5, 0.0, 0.3763], ["Ga", 0.6667, 0.3333, 0.3763], ["Ga", 0.8333, 0.6667, 0.3763], ["Ga", 0.8333, 0.1667, 0.3763], ["N", 0.1667, 0.6667, 0.3627], ["N", 0.3333, 1.0, 0.3627], ["N", 0.1667, 0.1667, 0.3627], ["N", 0.3333, 0.5, 0.3627], ["N", 0.5, 0.8333, 0.3627], ["N", 0.5, 0.3333, 0.3627], ["N", 0.6667, 0.6667, 0.3627], ["N", 0.8333, 1.0, 0.3627], ["N", 0.6667, 0.1667, 0.3627], ["N", 0.8333, 0.5, 0.3627], ["N", 0.0, 0.8333, 0.3627], ["N", 1.0, 0.3333, 0.3627], ["H", 0.3333, 1.0, 0.3409], ["H", 0.1667, 0.1667, 0.3409], ["H", 0.3333, 0.5, 0.3409], ["H", 0.5, 0.8333, 0.3409], ["H", 0.6667, 0.6667, 0.3409], ["H", 0.6667, 0.1667, 0.3409], ["H", 0.8333, 0.5, 0.3409], ["H", 0.0, 0.8333, 0.3409], ["H", 1.0, 0.3333, 0.3409], ["Ga", 0.9975, 0.4971, 0.9985], ["Ga", 0.1595, 0.8345, 0.9999], ["Ga", 0.9966, 0.997, 0.9989], ["Ga", 0.1579, 0.3262, 0.9991], ["Ga", 0.3315, 0.6638, 0.9994], ["Ga", 0.3313, 0.1659, 0.9994], ["Ga", 0.4946, 0.4985, 0.0009], ["Ga", 0.6667, 0.8285, 0.0121], ["Ga", 0.4932, 0.9979, 0.0003], ["Ga", 0.6638, 0.3306, 0.9969], ["Ga", 0.831, 0.6602, 0.0023], ["Ga", 0.826, 0.1616, 0.999], ["N", 0.1659, 0.6674, 0.0126], ["N", 0.3288, 0.9982, 0.0138], ["N", 0.1634, 0.1633, 0.0132], ["N", 0.3253, 0.4955, 0.0135], ["N", 0.498, 0.8314, 0.0139], ["N", 0.4996, 0.3332, 0.0129], ["N", 0.6632, 0.66, 0.0159], ["N", 0.8319, 0.9995, 0.0148], ["N", 0.6607, 0.1643, 0.013], ["N", 0.8295, 0.4913, 0.0136], ["N", 0.9936, 0.8312, 0.0147], ["N", 0.9931, 0.3275, 0.0131], ["Ga", 0.1658, 0.6666, 0.0545], ["Ga", 0.3322, 0.0, 0.0552], ["Ga", 0.1669, 0.1667, 0.0548], ["Ga", 0.3317, 0.499, 0.055], ["Ga", 0.4962, 0.8333, 0.0565], ["Ga", 0.5007, 0.3327, 0.0547], ["Ga", 0.6664, 0.6626, 0.0574], ["Ga", 0.8372, 0.0039, 0.0566], ["Ga", 0.6664, 0.1674, 0.0546], ["Ga", 0.8329, 0.4973, 0.055], ["Ga", 0.9998, 0.8338, 0.0555], ["Ga", 0.9996, 0.3332, 0.0546], ["N", 0.0, 0.5, 0.0689], ["N", 0.1667, 0.8333, 0.0689], ["N", 0.0, 0.0, 0.0689], ["N", 0.1667, 0.3333, 0.0689], ["N", 0.3333, 0.6667, 0.0689], ["N", 0.3333, 0.1667, 0.0689], ["N", 0.5, 0.5, 0.0689], ["N", 0.6667, 0.8333, 0.0689], ["N", 0.5, 0.0, 0.0689], ["N", 0.6667, 0.3333, 0.0689], ["N", 0.8333, 0.6667, 0.0689], ["N", 0.8333, 0.1667, 0.0689], ["Ga", 0.0, 0.5, 0.1106], ["Ga", 0.1667, 0.8333, 0.1106], ["Ga", 0.0, 0.0, 0.1106], ["Ga", 0.1667, 0.3333, 0.1106], ["Ga", 0.3333, 0.6667, 0.1106], ["Ga", 0.3333, 0.1667, 0.1106], ["Ga", 0.5, 0.5, 0.1106], ["Ga", 0.6667, 0.8333, 0.1106], ["Ga", 0.5, 0.0, 0.1106], ["Ga", 0.6667, 0.3333, 0.1106], ["Ga", 0.8333, 0.6667, 0.1106], ["Ga", 0.8333, 0.1667, 0.1106], ["N", 0.1667, 0.6667, 0.1243], ["N", 0.3333, 1.0, 0.1243], ["N", 0.1667, 0.1667, 0.1243], ["N", 0.3333, 0.5, 0.1243], ["N", 0.5, 0.8333, 0.1243], ["N", 0.5, 0.3333, 0.1243], ["N", 0.6667, 0.6667, 0.1243], ["N", 0.8333, 1.0, 0.1243], ["N", 0.6667, 0.1667, 0.1243], ["N", 0.8333, 0.5, 0.1243], ["N", 0.0, 0.8333, 0.1243], ["N", 1.0, 0.3333, 0.1243], ["Ga", 0.1667, 0.6667, 0.1659], ["Ga", 0.3333, 1.0, 0.1659], ["Ga", 0.1667, 0.1667, 0.1659], ["Ga", 0.3333, 0.5, 0.1659], ["Ga", 0.5, 0.8333, 0.1659], ["Ga", 0.5, 0.3333, 0.1659], ["Ga", 0.6667, 0.6667, 0.1659], ["Ga", 0.8333, 1.0, 0.1659], ["Ga", 0.6667, 0.1667, 0.1659], ["Ga", 0.8333, 0.5, 0.1659], ["Ga", 0.0, 0.8333, 0.1659], ["Ga", 1.0, 0.3333, 0.1659], ["N", 0.0, 0.5, 0.1796], ["N", 0.1667, 0.8333, 0.1796], ["N", 0.0, 0.0, 0.1796], ["N", 0.1667, 0.3333, 0.1796], ["N", 0.3333, 0.6667, 0.1796], ["N", 0.3333, 0.1667, 0.1796], ["N", 0.5, 0.5, 0.1796], ["N", 0.6667, 0.8333, 0.1796], ["N", 0.5, 0.0, 0.1796], ["N", 0.6667, 0.3333, 0.1796], ["N", 0.8333, 0.6667, 0.1796], ["N", 0.8333, 0.1667, 0.1796], ["Ga", 0.0, 0.5, 0.2212], ["Ga", 0.1667, 0.8333, 0.2212], ["Ga", 0.0, 0.0, 0.2212], ["Ga", 0.1667, 0.3333, 0.2212], ["Ga", 0.3333, 0.6667, 0.2212], ["Ga", 0.3333, 0.1667, 0.2212], ["Ga", 0.5, 0.5, 0.2212], ["Ga", 0.6667, 0.8333, 0.2212], ["Ga", 0.5, 0.0, 0.2212], ["Ga", 0.6667, 0.3333, 0.2212], ["Ga", 0.8333, 0.6667, 0.2212], ["Ga", 0.8333, 0.1667, 0.2212], ["N", 0.1667, 0.6667, 0.2349], ["N", 0.3333, 1.0, 0.2349], ["N", 0.1667, 0.1667, 0.2349], ["N", 0.3333, 0.5, 0.2349], ["N", 0.5, 0.8333, 0.2349], ["N", 0.5, 0.3333, 0.2349], ["N", 0.6667, 0.6667, 0.2349], ["N", 0.8333, 1.0, 0.2349], ["N", 0.6667, 0.1667, 0.2349], ["N", 0.8333, 0.5, 0.2349], ["N", 0.0, 0.8333, 0.2349], ["N", 1.0, 0.3333, 0.2349], ["H", 0.3333, 1.0, 0.2566], ["H", 0.1667, 0.1667, 0.2566], ["H", 0.3333, 0.5, 0.2566], ["H", 0.5, 0.8333, 0.2566], ["H", 0.6667, 0.6667, 0.2566], ["H", 0.6667, 0.1667, 0.2566], ["H", 0.8333, 0.5, 0.2566], ["H", 0.0, 0.8333, 0.2566], ["H", 1.0, 0.3333, 0.2566], ["O", 0.653, 0.3172, 0.9562], ["In", 0.3161, 0.4904, 0.9399], ["La", 0.1768, 0.1555, 0.9261], ["O", 0.6449, 0.9334, 0.6821], ["La", 0.1789, 0.6994, 0.9336], ["O", 0.9857, 0.2527, 0.7512], ["O", 0.3353, 0.9103, 0.7416], ["In", 0.5142, 0.6718, 0.7769], ["O", 0.6916, 0.8235, 0.6333], ["O", 0.2029, 0.9849, 0.6933], ["O", 0.6952, 0.6378, 0.7658], ["O", 0.8053, 0.6337, 0.6361], ["In", 0.0761, 0.2178, 0.8531], ["O", 0.857, 0.1189, 0.8445], ["La", 0.1272, 0.8615, 0.8695], ["O", 0.1094, 0.9996, 0.755], ["O", 0.6052, 0.8601, 0.8045], ["In", 0.8981, 0.8135, 0.7676], ["La", 0.1951, 0.0607, 0.8048], ["O", 0.1535, 0.3461, 0.6401], ["O", 0.0413, 0.9401, 0.9061], ["O", 0.8128, 0.6365, 0.9644], ["In", 0.4844, 0.1354, 0.9388], ["La", 0.9301, 0.3092, 0.9277], ["O", 0.1552, 0.0819, 0.8562], ["O", 0.6507, 0.9816, 0.9047], ["La", 0.3296, 0.9179, 0.6636], ["In", 0.7026, 0.8589, 0.7167], ["O", 0.5245, 0.0006, 0.6362], ["O", 0.0343, 0.7293, 0.776], ["O", 0.3001, 0.5581, 0.6991], ["In", 0.8386, 0.5594, 0.8689], ["O", 0.5959, 0.7576, 0.8639], ["O", 0.2091, 0.4351, 0.8478], ["O", 0.8317, 0.9545, 0.7506], ["O", 0.6718, 0.3207, 0.6364], ["La", 0.0866, 0.4822, 0.6699], ["O", 0.3209, 0.965, 0.834], ["O", 0.7388, 0.7739, 0.9232], ["O", 0.612, 0.6434, 0.7025], ["O", 0.8047, 0.526, 0.6879], ["In", 0.9446, 0.8058, 0.94], ["O", 0.9779, 0.9925, 0.9605], ["O", 0.8885, 0.2968, 0.6867], ["O", 0.5237, 0.7937, 0.7416], ["O", 0.7981, 0.1263, 0.9607], ["O", 0.3982, 0.4536, 0.7609], ["In", 0.3121, 0.7084, 0.7308], ["In", 0.7169, 0.7648, 0.828], ["O", 0.0034, 0.9962, 0.6378], ["In", 0.6349, 0.4571, 0.6598], ["O", 0.9538, 0.3754, 0.8048], ["In", 0.4371, 0.1649, 0.8574], ["La", 0.6423, 0.5097, 0.9301], ["La", 0.4986, 0.6901, 0.6607], ["O", 0.1499, 0.3165, 0.9596], ["O", 0.1603, 0.4913, 0.9121], ["La", 0.7737, 0.2585, 0.73], ["La", 0.2118, 0.1902, 0.6644], ["O", 0.3961, 0.0808, 0.8984], ["In", 0.9666, 0.5712, 0.8043], ["In", 0.127, 0.8386, 0.7307], ["O", 0.6457, 0.367, 0.7447], ["La", 0.4025, 0.1603, 0.7269], ["O", 0.2783, 0.7545, 0.8842], ["In", 0.683, 0.1713, 0.6618], ["In", 0.1301, 0.5425, 0.8704], ["O", 0.9688, 0.6594, 0.9068], ["In", 0.3967, 0.4553, 0.7165], ["La", 0.6386, 0.8934, 0.9469], ["O", 0.9032, 0.3983, 0.8773], ["O", 0.1528, 0.6957, 0.7025], ["La", 0.8402, 0.0825, 0.7925], ["O", 0.9199, 0.9854, 0.6936], ["O", 0.4923, 0.4965, 0.6371], ["O", 0.049, 0.643, 0.8445], ["O", 0.6297, 0.4511, 0.8811], ["O", 0.669, 0.1178, 0.7697], ["O", 0.1362, 0.8426, 0.9615], ["In", 0.7262, 0.561, 0.7251], ["O", 0.9136, 0.7577, 0.7236], ["O", 0.5655, 0.1418, 0.6987], ["La", 0.5675, 0.3923, 0.7919], ["O", 0.0121, 0.4972, 0.96], ["O", 0.5996, 0.1355, 0.8419], ["O", 0.3028, 0.6698, 0.6383], ["O", 0.4066, 0.1513, 0.7784], ["La", 0.9522, 0.7788, 0.6699], ["La", 0.8373, 0.9339, 0.8857], ["O", 0.9018, 0.902, 0.8068], ["O", 0.4791, 0.9739, 0.961], ["O", 0.835, 0.1682, 0.6349], ["O", 0.0084, 0.1823, 0.8982], ["O", 0.3586, 0.6797, 0.9598], ["O", 0.411, 0.298, 0.8322], ["O", 0.2211, 0.2453, 0.7145], ["O", 0.3326, 0.1213, 0.6376], ["O", 0.3409, 0.1715, 0.9603], ["O", 0.0983, 0.2021, 0.8062], ["In", 0.8302, 0.0035, 0.6558], ["O", 0.7691, 0.4594, 0.8246], ["La", 0.1668, 0.4052, 0.783], ["La", 0.4594, 0.9589, 0.786], ["La", 0.4498, 0.4918, 0.8623], ["O", 0.296, 0.6501, 0.7746], ["O", 0.8615, 0.7578, 0.8579], ["O", 0.1266, 0.7957, 0.6377], ["La", 0.5013, 0.9044, 0.8657], ["In", 0.8072, 0.2852, 0.8405], ["O", 0.3838, 0.401, 0.9096], ["In", 0.0262, 0.1058, 0.7303], ["O", 0.5431, 0.5776, 0.8149], ["O", 0.4664, 0.3498, 0.6903], ["O", 0.4989, 0.5309, 0.9629]]}, "structure_after_r2scan": {"lattice_angstrom": [[9.567, 5.524, 0.0], [-9.567, 5.524, 0.0], [0.0, 0.0, 46.956]], "sites_fractional": [["Ga", 0.9988, 0.5001, 0.589], ["Ga", 0.1628, 0.8309, 0.599], ["Ga", 0.0066, 0.003, 0.5978], ["Ga", 0.1697, 0.339, 0.6005], ["Ga", 0.3322, 0.6682, 0.599], ["Ga", 0.3387, 0.1621, 0.5989], ["Ga", 0.5015, 0.5014, 0.5984], ["Ga", 0.6757, 0.8356, 0.5952], ["Ga", 0.5076, 0.0013, 0.5977], ["Ga", 0.6672, 0.3309, 0.598], ["Ga", 0.831, 0.6674, 0.5977], ["Ga", 0.8341, 0.1681, 0.5954], ["N", 0.1672, 0.6678, 0.5836], ["N", 0.3343, 0.9938, 0.5844], ["N", 0.1739, 0.1728, 0.5853], ["N", 0.3342, 0.5027, 0.5849], ["N", 0.5026, 0.8317, 0.5843], ["N", 0.5015, 0.3332, 0.5847], ["N", 0.6665, 0.6644, 0.5826], ["N", 0.8413, 0.0051, 0.5827], ["N", 0.6685, 0.1684, 0.5827], ["N", 0.8317, 0.4998, 0.5832], ["N", 0.9999, 0.8334, 0.584], ["N", 0.0042, 0.3352, 0.5832], ["Ga", 0.1694, 0.6695, 0.5416], ["Ga", 0.3336, 0.9994, 0.5429], ["Ga", 0.1682, 0.1681, 0.5434], ["Ga", 0.3336, 0.5003, 0.5433], ["Ga", 0.5002, 0.8331, 0.5427], ["Ga", 0.4996, 0.3333, 0.543], ["Ga", 0.6661, 0.6657, 0.5419], ["Ga", 0.8348, 0.0003, 0.5418], ["Ga", 0.6661, 0.1668, 0.5419], ["Ga", 0.8306, 0.5, 0.5415], ["Ga", 0.0, 0.8335, 0.5426], ["Ga", 0.0013, 0.3317, 0.5414], ["N", 0.0, 0.5, 0.5286], ["N", 0.1667, 0.8333, 0.5286], ["N", 0.0, 0.0, 0.5286], ["N", 0.1667, 0.3333, 0.5286], ["N", 0.3333, 0.6667, 0.5286], ["N", 0.3333, 0.1667, 0.5286], ["N", 0.5, 0.5, 0.5286], ["N", 0.6667, 0.8333, 0.5286], ["N", 0.5, 0.0, 0.5286], ["N", 0.6667, 0.3333, 0.5286], ["N", 0.8333, 0.6667, 0.5286], ["N", 0.8333, 0.1667, 0.5286], ["Ga", 0.0, 0.5, 0.4869], ["Ga", 0.1667, 0.8333, 0.4869], ["Ga", 0.0, 0.0, 0.4869], ["Ga", 0.1667, 0.3333, 0.4869], ["Ga", 0.3333, 0.6667, 0.4869], ["Ga", 0.3333, 0.1667, 0.4869], ["Ga", 0.5, 0.5, 0.4869], ["Ga", 0.6667, 0.8333, 0.4869], ["Ga", 0.5, 0.0, 0.4869], ["Ga", 0.6667, 0.3333, 0.4869], ["Ga", 0.8333, 0.6667, 0.4869], ["Ga", 0.8333, 0.1667, 0.4869], ["N", 0.1667, 0.6667, 0.4733], ["N", 0.3333, 1.0, 0.4733], ["N", 0.1667, 0.1667, 0.4733], ["N", 0.3333, 0.5, 0.4733], ["N", 0.5, 0.8333, 0.4733], ["N", 0.5, 0.3333, 0.4733], ["N", 0.6667, 0.6667, 0.4733], ["N", 0.8333, 1.0, 0.4733], ["N", 0.6667, 0.1667, 0.4733], ["N", 0.8333, 0.5, 0.4733], ["N", 0.0, 0.8333, 0.4733], ["N", 1.0, 0.3333, 0.4733], ["Ga", 0.1667, 0.6667, 0.4316], ["Ga", 0.3333, 1.0, 0.4316], ["Ga", 0.1667, 0.1667, 0.4316], ["Ga", 0.3333, 0.5, 0.4316], ["Ga", 0.5, 0.8333, 0.4316], ["Ga", 0.5, 0.3333, 0.4316], ["Ga", 0.6667, 0.6667, 0.4316], ["Ga", 0.8333, 1.0, 0.4316], ["Ga", 0.6667, 0.1667, 0.4316], ["Ga", 0.8333, 0.5, 0.4316], ["Ga", 0.0, 0.8333, 0.4316], ["Ga", 1.0, 0.3333, 0.4316], ["N", 0.0, 0.5, 0.418], ["N", 0.1667, 0.8333, 0.418], ["N", 0.0, 0.0, 0.418], ["N", 0.1667, 0.3333, 0.418], ["N", 0.3333, 0.6667, 0.418], ["N", 0.3333, 0.1667, 0.418], ["N", 0.5, 0.5, 0.418], ["N", 0.6667, 0.8333, 0.418], ["N", 0.5, 0.0, 0.418], ["N", 0.6667, 0.3333, 0.418], ["N", 0.8333, 0.6667, 0.418], ["N", 0.8333, 0.1667, 0.418], ["Ga", 0.0, 0.5, 0.3763], ["Ga", 0.1667, 0.8333, 0.3763], ["Ga", 0.0, 0.0, 0.3763], ["Ga", 0.1667, 0.3333, 0.3763], ["Ga", 0.3333, 0.6667, 0.3763], ["Ga", 0.3333, 0.1667, 0.3763], ["Ga", 0.5, 0.5, 0.3763], ["Ga", 0.6667, 0.8333, 0.3763], ["Ga", 0.5, 0.0, 0.3763], ["Ga", 0.6667, 0.3333, 0.3763], ["Ga", 0.8333, 0.6667, 0.3763], ["Ga", 0.8333, 0.1667, 0.3763], ["N", 0.1667, 0.6667, 0.3627], ["N", 0.3333, 1.0, 0.3627], ["N", 0.1667, 0.1667, 0.3627], ["N", 0.3333, 0.5, 0.3627], ["N", 0.5, 0.8333, 0.3627], ["N", 0.5, 0.3333, 0.3627], ["N", 0.6667, 0.6667, 0.3627], ["N", 0.8333, 1.0, 0.3627], ["N", 0.6667, 0.1667, 0.3627], ["N", 0.8333, 0.5, 0.3627], ["N", 0.0, 0.8333, 0.3627], ["N", 1.0, 0.3333, 0.3627], ["H", 0.3333, 1.0, 0.3409], ["H", 0.1667, 0.1667, 0.3409], ["H", 0.3333, 0.5, 0.3409], ["H", 0.5, 0.8333, 0.3409], ["H", 0.6667, 0.6667, 0.3409], ["H", 0.6667, 0.1667, 0.3409], ["H", 0.8333, 0.5, 0.3409], ["H", 0.0, 0.8333, 0.3409], ["H", 1.0, 0.3333, 0.3409], ["Ga", 0.0021, 0.502, 0.9981], ["Ga", 0.1617, 0.8383, 0.0005], ["Ga", 0.9935, 0.9973, 0.9984], ["Ga", 0.1618, 0.3291, 0.9979], ["Ga", 0.3347, 0.6668, 0.9999], ["Ga", 0.3323, 0.1671, 0.9989], ["Ga", 0.4966, 0.4993, 0.0008], ["Ga", 0.667, 0.8307, 0.012], ["Ga", 0.4966, 0.9994, 0.0001], ["Ga", 0.6668, 0.3346, 0.9973], ["Ga", 0.834, 0.6639, 0.0016], ["Ga", 0.8312, 0.17, 0.9995], ["N", 0.1688, 0.6713, 0.0129], ["N", 0.3325, 0.0014, 0.0137], ["N", 0.1632, 0.1638, 0.0124], ["N", 0.3281, 0.4972, 0.0135], ["N", 0.4993, 0.8339, 0.0146], ["N", 0.5005, 0.334, 0.013], ["N", 0.6654, 0.6627, 0.0155], ["N", 0.8315, 0.0032, 0.0149], ["N", 0.6631, 0.1675, 0.0131], ["N", 0.8331, 0.4954, 0.0134], ["N", 0.9951, 0.8343, 0.0148], ["N", 0.9995, 0.3335, 0.013], ["Ga", 0.1661, 0.667, 0.0545], ["Ga", 0.3329, 0.0006, 0.055], ["Ga", 0.1667, 0.1667, 0.0543], ["Ga", 0.3317, 0.4988, 0.0549], ["Ga", 0.4964, 0.8336, 0.0566], ["Ga", 0.5005, 0.3325, 0.0545], ["Ga", 0.6667, 0.6627, 0.057], ["Ga", 0.8372, 0.0044, 0.0564], ["Ga", 0.6665, 0.1677, 0.0546], ["Ga", 0.8333, 0.4978, 0.0547], ["Ga", 0.9997, 0.8339, 0.0555], ["Ga", 0.0008, 0.3342, 0.0545], ["N", 0.0, 0.5, 0.0689], ["N", 0.1667, 0.8333, 0.0689], ["N", 0.0, 0.0, 0.0689], ["N", 0.1667, 0.3333, 0.0689], ["N", 0.3333, 0.6667, 0.0689], ["N", 0.3333, 0.1667, 0.0689], ["N", 0.5, 0.5, 0.0689], ["N", 0.6667, 0.8333, 0.0689], ["N", 0.5, 0.0, 0.0689], ["N", 0.6667, 0.3333, 0.0689], ["N", 0.8333, 0.6667, 0.0689], ["N", 0.8333, 0.1667, 0.0689], ["Ga", 0.0, 0.5, 0.1106], ["Ga", 0.1667, 0.8333, 0.1106], ["Ga", 0.0, 0.0, 0.1106], ["Ga", 0.1667, 0.3333, 0.1106], ["Ga", 0.3333, 0.6667, 0.1106], ["Ga", 0.3333, 0.1667, 0.1106], ["Ga", 0.5, 0.5, 0.1106], ["Ga", 0.6667, 0.8333, 0.1106], ["Ga", 0.5, 0.0, 0.1106], ["Ga", 0.6667, 0.3333, 0.1106], ["Ga", 0.8333, 0.6667, 0.1106], ["Ga", 0.8333, 0.1667, 0.1106], ["N", 0.1667, 0.6667, 0.1243], ["N", 0.3333, 1.0, 0.1243], ["N", 0.1667, 0.1667, 0.1243], ["N", 0.3333, 0.5, 0.1243], ["N", 0.5, 0.8333, 0.1243], ["N", 0.5, 0.3333, 0.1243], ["N", 0.6667, 0.6667, 0.1243], ["N", 0.8333, 1.0, 0.1243], ["N", 0.6667, 0.1667, 0.1243], ["N", 0.8333, 0.5, 0.1243], ["N", 0.0, 0.8333, 0.1243], ["N", 1.0, 0.3333, 0.1243], ["Ga", 0.1667, 0.6667, 0.1659], ["Ga", 0.3333, 1.0, 0.1659], ["Ga", 0.1667, 0.1667, 0.1659], ["Ga", 0.3333, 0.5, 0.1659], ["Ga", 0.5, 0.8333, 0.1659], ["Ga", 0.5, 0.3333, 0.1659], ["Ga", 0.6667, 0.6667, 0.1659], ["Ga", 0.8333, 1.0, 0.1659], ["Ga", 0.6667, 0.1667, 0.1659], ["Ga", 0.8333, 0.5, 0.1659], ["Ga", 0.0, 0.8333, 0.1659], ["Ga", 1.0, 0.3333, 0.1659], ["N", 0.0, 0.5, 0.1796], ["N", 0.1667, 0.8333, 0.1796], ["N", 0.0, 0.0, 0.1796], ["N", 0.1667, 0.3333, 0.1796], ["N", 0.3333, 0.6667, 0.1796], ["N", 0.3333, 0.1667, 0.1796], ["N", 0.5, 0.5, 0.1796], ["N", 0.6667, 0.8333, 0.1796], ["N", 0.5, 0.0, 0.1796], ["N", 0.6667, 0.3333, 0.1796], ["N", 0.8333, 0.6667, 0.1796], ["N", 0.8333, 0.1667, 0.1796], ["Ga", 0.0, 0.5, 0.2212], ["Ga", 0.1667, 0.8333, 0.2212], ["Ga", 0.0, 0.0, 0.2212], ["Ga", 0.1667, 0.3333, 0.2212], ["Ga", 0.3333, 0.6667, 0.2212], ["Ga", 0.3333, 0.1667, 0.2212], ["Ga", 0.5, 0.5, 0.2212], ["Ga", 0.6667, 0.8333, 0.2212], ["Ga", 0.5, 0.0, 0.2212], ["Ga", 0.6667, 0.3333, 0.2212], ["Ga", 0.8333, 0.6667, 0.2212], ["Ga", 0.8333, 0.1667, 0.2212], ["N", 0.1667, 0.6667, 0.2349], ["N", 0.3333, 1.0, 0.2349], ["N", 0.1667, 0.1667, 0.2349], ["N", 0.3333, 0.5, 0.2349], ["N", 0.5, 0.8333, 0.2349], ["N", 0.5, 0.3333, 0.2349], ["N", 0.6667, 0.6667, 0.2349], ["N", 0.8333, 1.0, 0.2349], ["N", 0.6667, 0.1667, 0.2349], ["N", 0.8333, 0.5, 0.2349], ["N", 0.0, 0.8333, 0.2349], ["N", 1.0, 0.3333, 0.2349], ["H", 0.3333, 1.0, 0.2566], ["H", 0.1667, 0.1667, 0.2566], ["H", 0.3333, 0.5, 0.2566], ["H", 0.5, 0.8333, 0.2566], ["H", 0.6667, 0.6667, 0.2566], ["H", 0.6667, 0.1667, 0.2566], ["H", 0.8333, 0.5, 0.2566], ["H", 0.0, 0.8333, 0.2566], ["H", 1.0, 0.3333, 0.2566], ["O", 0.6589, 0.3293, 0.957], ["In", 0.329, 0.5038, 0.9396], ["La", 0.2073, 0.1814, 0.9218], ["O", 0.6729, 0.9614, 0.6815], ["La", 0.1981, 0.7185, 0.9347], ["O", 0.0099, 0.2798, 0.7502], ["O", 0.3623, 0.9394, 0.7429], ["In", 0.5423, 0.7014, 0.7755], ["O", 0.7115, 0.8414, 0.6331], ["O", 0.2294, 0.0146, 0.6941], ["O", 0.7231, 0.6688, 0.765], ["O", 0.8206, 0.6485, 0.6359], ["In", 0.1015, 0.2495, 0.8524], ["O", 0.883, 0.1448, 0.8436], ["La", 0.1619, 0.8945, 0.8686], ["O", 0.1387, 0.0277, 0.7558], ["O", 0.6354, 0.8905, 0.8024], ["In", 0.9275, 0.8431, 0.7675], ["La", 0.2342, 0.1024, 0.8066], ["O", 0.1632, 0.3561, 0.6397], ["O", 0.0644, 0.9599, 0.9068], ["O", 0.822, 0.6453, 0.9635], ["In", 0.4972, 0.144, 0.94], ["La", 0.9488, 0.3263, 0.9265], ["O", 0.1693, 0.106, 0.8574], ["O", 0.6889, 0.0154, 0.905], ["La", 0.3454, 0.9381, 0.6641], ["In", 0.7356, 0.8836, 0.7152], ["O", 0.5372, 0.0092, 0.6363], ["O", 0.0478, 0.739, 0.7726], ["O", 0.3251, 0.5839, 0.699], ["In", 0.8624, 0.5825, 0.8686], ["O", 0.6161, 0.7923, 0.862], ["O", 0.2371, 0.4677, 0.8487], ["O", 0.8599, 0.9822, 0.7497], ["O", 0.6801, 0.3312, 0.6369], ["La", 0.11, 0.5028, 0.6706], ["O", 0.3469, 0.9886, 0.8328], ["O", 0.7486, 0.7803, 0.9206], ["O", 0.6439, 0.6677, 0.7001], ["O", 0.8325, 0.5484, 0.6877], ["In", 0.9559, 0.8153, 0.9387], ["O", 0.9459, 0.9779, 0.961], ["O", 0.9098, 0.3148, 0.6861], ["O", 0.553, 0.8132, 0.7385], ["O", 0.8177, 0.1539, 0.9609], ["O", 0.4267, 0.4809, 0.7601], ["In", 0.3442, 0.7424, 0.7304], ["In", 0.7404, 0.7954, 0.8266], ["O", 0.021, 0.0101, 0.6371], ["In", 0.6563, 0.4776, 0.6604], ["O", 0.9868, 0.4062, 0.8047], ["In", 0.5067, 0.241, 0.8621], ["La", 0.6542, 0.5216, 0.9296], ["La", 0.5194, 0.7145, 0.6604], ["O", 0.1636, 0.3232, 0.9583], ["O", 0.1808, 0.5144, 0.9119], ["La", 0.7966, 0.2811, 0.7299], ["La", 0.232, 0.2106, 0.665], ["O", 0.4225, 0.1132, 0.8983], ["In", 0.9929, 0.5983, 0.8041], ["In", 0.1532, 0.8652, 0.7311], ["O", 0.6747, 0.3963, 0.7446], ["La", 0.4263, 0.1872, 0.7276], ["O", 0.3031, 0.7853, 0.8854], ["In", 0.6993, 0.1841, 0.6624], ["In", 0.1544, 0.5733, 0.8707], ["O", 0.9892, 0.6792, 0.9063], ["In", 0.4251, 0.4839, 0.716], ["La", 0.681, 0.9214, 0.9468], ["O", 0.929, 0.4235, 0.8765], ["O", 0.187, 0.7303, 0.7018], ["La", 0.8694, 0.1105, 0.7916], ["O", 0.9507, 0.0149, 0.6926], ["O", 0.5074, 0.514, 0.6375], ["O", 0.074, 0.6723, 0.8442], ["O", 0.6472, 0.4483, 0.8802], ["O", 0.6979, 0.1512, 0.7716], ["O", 0.142, 0.8523, 0.9622], ["In", 0.7581, 0.5899, 0.725], ["O", 0.9406, 0.7897, 0.7224], ["O", 0.5868, 0.1628, 0.6993], ["La", 0.5968, 0.4242, 0.7915], ["O", 0.0267, 0.5093, 0.9598], ["O", 0.6286, 0.1683, 0.8434], ["O", 0.3159, 0.6777, 0.6382], ["O", 0.4382, 0.1864, 0.779], ["La", 0.9703, 0.7979, 0.6695], ["La", 0.863, 0.9568, 0.8842], ["O", 0.9309, 0.9301, 0.8068], ["O", 0.4933, 0.9794, 0.9607], ["O", 0.8468, 0.1832, 0.634], ["O", 0.0326, 0.2056, 0.8976], ["O", 0.3677, 0.686, 0.961], ["O", 0.4347, 0.328, 0.8331], ["O", 0.2469, 0.2747, 0.7143], ["O", 0.3443, 0.1339, 0.6372], ["O", 0.3424, 0.1695, 0.9598], ["O", 0.1309, 0.2393, 0.8061], ["In", 0.8542, 0.0259, 0.655], ["O", 0.795, 0.4841, 0.8243], ["La", 0.1934, 0.4351, 0.7807], ["La", 0.4854, 0.9913, 0.788], ["La", 0.4717, 0.5294, 0.8608], ["O", 0.3279, 0.6804, 0.7739], ["O", 0.872, 0.7732, 0.8577], ["O", 0.1429, 0.8082, 0.6379], ["La", 0.5275, 0.9424, 0.8671], ["In", 0.8375, 0.3122, 0.8393], ["O", 0.403, 0.4242, 0.9074], ["In", 0.0542, 0.1318, 0.7302], ["O", 0.5671, 0.6066, 0.8141], ["O", 0.4899, 0.3722, 0.6903], ["O", 0.5029, 0.5235, 0.9625]]}, "definitions": "The barrier for holes is the channel's valence edge less the insulator's, and that for electrons is the insulator's conduction edge less the channel's. By our own rule, the glass's valence edge passes over one filled level for every 20 anions, which in oxides usually puts it 0.2 to 0.7 eV under the highest, and with nitrogen can put it further. Its conduction edge passes over up to as many empty levels that are spread over fewer than ten atoms.", "run_times": ["r²SCAN and HSE06 on the channel's crystal (4 atoms): 11 s on 16 vCPUs (Intel Xeon).", "melt, quench and vibrations of the glass with PET-MAD, 6 runs (100 atoms): 862 to 1,964 s each on 4 vCPUs (AMD EPYC, Intel Xeon).", "r²SCAN relaxation of the glass in the DFT code, 6 runs (100 atoms): 172 to 938 s each on 16 vCPUs (AMD EPYC, Intel Xeon).", "levels of the glass in the DFT code, once with HSE06 and twice with dielectric-dependent PBE0, 6 runs (100 atoms): 306 to 519 s each on 16 vCPUs (AMD EPYC, Intel Xeon).", "melt and quench of the insulator on the channel with PET-MAD, 10 runs (282 atoms): 583 to 1,349 s each on 16 vCPUs (AMD EPYC, Intel Xeon).", "r²SCAN relaxation of the stack in the DFT code, 10 runs (372 atoms): 438 to 1,055 s each on 16 vCPUs (AMD EPYC, Intel Xeon)."]}